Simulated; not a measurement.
{"formula": "TlCuPSe3", "space_group": "P2_1/c", "property": "refractive index and optical absorption", "method": {"name": "r²SCAN with spin–orbit coupling, by independent particles, with the shift that would give HSE06's gap without the coupling, and without excitons, local fields or phonons", "program": "dft", "known_error": "In our tests it missed 15 measured gaps of compounds of Tl, Pb or Bi by 0.4 eV on average, mostly too low, and eight refractive indices were 4% too high."}, "notes": ["Each transition is smeared by 0.1 eV, which limits how well an onset is placed.", "Local fields, which are strong in a molecule or a molecular ion, would lower the index most along its bonds, and can halve the birefringence.", "The remaining notes are on the crystal's structure and ground state.", "r²SCAN puts Cu's and Ag's filled d levels too high, so such a compound's gap is typically 0.6 to 1.1 eV too narrow, and can close.", "With spin–orbit coupling a gap in r²SCAN is usually too narrow, so it needn't be nearer the real one than the gap without."], "caution": "The crystal's structure or ground state is in some doubt; see the notes after the results.", "structure": {"cell": {"a": 7.634, "b": 9.256, "c": 11.476, "beta": 130.62}, "sites": [["Tl", "4e", 0.2149, 0.032, 0.2537], ["Cu", "4e", 0.4162, 0.164, 0.734], ["P", "4e", 0.426, 0.6019, 0.4297], ["Se", "4e", 0.1763, 0.5259, 0.1931], ["Se", "4e", 0.27, 0.2226, 1.0064], ["Se", "4e", 0.2707, 0.7236, 0.5093]], "relaxed_in": "r²SCAN", "starting_structure": "a measured one from the Crystallography Open Database"}, "values": {"refractive_index_at_long_wavelengths": 2.82, "electronic_permittivity": 7.96, "refractive_index_at_589_nm": 3.21, "refractive_index_at_589_nm_by_polarisation": {"along b": 3.13, "at 55° from a": 3.17, "at 15° from c": 3.34}, "birefringence_at_long_wavelengths": 0.164, "birefringence_at_589_nm": 0.214, "abbe_number": null, "onset_of_direct_absorption_at_1_per_μm_eV": 2.45, "onset_above_band_gap_eV": 0.32, "onset_of_direct_absorption_at_10_per_μm_eV": 2.7, "direct_absorption_at_589_nm_per_μm": 0, "efficiency_of_an_ideal_solar_cell_0.5_μm_thick_by_direct_absorption_percent": 12.5}, "ground_state": {"method": "r²SCAN", "program": "dft", "energy_above_hull_meV_per_atom": 0, "magnetic_order": "none"}, "notes_on_the_results": {"notes": ["Every transition is moved up by 0.48 eV, which without the coupling would make the least direct gap 2.51 eV, as in HSE06. The coupling narrows r²SCAN's least direct gap by 0.38 eV, to 1.65 eV, which the shift makes 2.13 eV. The band gap is taken as 2.13 eV too, since the change in r²SCAN's would leave the one in HSE06 at 2.23 eV, above that direct gap.", "Direct absorption that is under 1 per μm, but can still matter in a thick piece, begins at the least direct gap of 2.13 eV.", "The polarisations' onsets lie close together: their spread, from where one reaches 1 per μm to where all do, is 0.06 eV.", "Up to 9 eV, the mean ε₂, smoothed by 0.1 eV, has a peak of 11 at 3.7 eV.", "The mean index rises by 0.5814 from 656 to 486 nm, for an Abbe number of 3.8, which doesn't count, since the crystal absorbs at or near those wavelengths.", "Sunlight (AM1.5G) offers 11.9 mA/cm² above the band gap of 2.13 eV, of which a film 500 nm thick on a mirror, with no reflection at its front, absorbs 7.5. With only the radiative loss of a perfect absorber with that gap, a film's efficiency would be 12.5%.", "Without the coupling, by the same functional and shift, absorption would reach 1 per μm at 2.56 eV, which is 0.05 eV above its band gap of 2.51 eV; the spread between polarisations would be 0.09 eV; the index at 589 nm would be 3.13; a film's efficiency would be 11.4%.", "The remaining notes are on the crystal's structure and ground state.", "The ground state's band edges weren't searched for again with spin–orbit coupling, so its gap with that may be too wide."]}, "run_times": {"this_property": ["r²SCAN single point (24 atoms, 3×3×3 k-mesh): 37 s on 4 vCPUs (Intel Xeon).", "r²SCAN single point (24 atoms, 72 k-points): 27 s on 16 vCPUs (Intel Xeon).", "HSE06 single point with band energies (24 atoms, 3×3×3 k-mesh, bands at 9 k-points): 64 s on 32 vCPUs (Intel Xeon).", "r²SCAN+SOC single point with band energies (24 atoms, 3×3×3 k-mesh, with a search for the band edges over many further k-points): 1.8 min on 16 vCPUs (Intel Xeon).", "r²SCAN+SOC single point with independent-particle optics (24 atoms, 36 k-points, 288-point k-mesh for the optics, 562 bands): 9.6 min on 16 vCPUs (AMD EPYC).", "r²SCAN single point with independent-particle optics, 2 runs (24 atoms, 36 k-points, 281 bands): 47 s (k·p interpolation between the k-points) and 2.3 min (288-point k-mesh for the optics) on 16 vCPUs (AMD EPYC).", "Together these used 4.6 vCPU-hours."]}}